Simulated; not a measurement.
{"formula": "MnSeO4·5H2O", "space_group": "P-1", "property": "surface energy and band edges", "of": {"face": "(0 1 -1)", "termination": "H (out of OH2), with H at 0.47 Å, O at 0.61 Å, OH (out of O2H) at 0.79 Å, H at 1.22 Å, O (out of O2H) at 1.43 Å, O at 1.85 Å, SeH2 at 2.04 Å, OH (out of OH2) at 2.26 Å and H at 2.41 Å beneath it as cut"}, "method": {"name": "r²SCAN+U+rVV10 (U = 1.7 eV on Mn) on a slab, with HSE06 for the band edges that are marked so", "program": "dft", "known_error": "Magnets with a gap are untested, and on ten faces of other crystals ionisation energies were on average 0.8 eV too low in r²SCAN and 0.4 eV off in HSE06, and up to 1.7 and 1.1 too low. No slab in those tests had a U."}, "notes": ["The slab was started in the crystal's magnetic order, and no other was tried at the face.", "The band edges are the crystal's own, and leave out the face's states in the gap.", "Layers, chains or molecules can stay where the learned potential left them, with forces under the limit, so the outer atoms' moves are unsure.", "The moments are sizes, for each element's outermost atoms, however deep those lie. Each is within a sphere whose radius is about 0.4 of its atom's shortest bond, so a change in that bond at the face changes the value by that alone.", "The cut isn't flat, but goes round some atoms.", "The cut breaks 2.4 Mn–O (2.21 Å) bonds per nm², besides 4.9 H···O (1.79 to 1.84 Å) hydrogen bonds, for the two new faces together.", "With a U, the d or f electrons at a face may have several states, and no other was sought.", "The slab is bare and stoichiometric. A learned potential (PET-OMat) chose its cut and starting positions, from which r²SCAN+U+rVV10 relaxed it, with its middle held. A reconstruction may have been missed.", "The remaining notes are on the crystal's structure and ground state.", "In our tests on oxides of divalent Mn or Ni, the gap in r²SCAN with a U was mostly too narrow, by up to 1.8 eV.", "r²SCAN+U+rVV10 can choose the wrong magnetic order, or give one to a crystal that really has none."], "caution": "The crystal's structure or ground state is in some doubt; see the notes after the results.", "structure": {"cell": {"a": 6.235, "b": 6.333, "c": 10.614, "alpha": 76.39, "beta": 82.23, "gamma": 70.71}, "sites": [["Mn", "1a", 0, 0, 0], ["Mn", "1g", 0, 0.5, 0.5], ["H", "2i", 0.103, 0.3219, 0.0973], ["H", "2i", 0.1304, 0.1481, 0.7102], ["H", "2i", 0.1656, 0.6207, 0.8774], ["H", "2i", 0.2231, 0.8012, 0.5112], ["H", "2i", 0.2526, 0.6203, 0.6442], ["H", "2i", 0.2621, 0.9362, 0.2977], ["H", "2i", 0.2955, 0.1089, 0.3702], ["H", "2i", 0.3592, 0.1518, 0.6301], ["H", "2i", 0.3599, 0.1739, 0.8678], ["H", "2i", 0.447, 0.901, 0.8911], ["Se", "2i", 0.3573, 0.5244, 0.211], ["O", "2i", 0.0275, 0.7285, 0.9088], ["O", "2i", 0.1491, 0.7033, 0.5752], ["O", "2i", 0.174, 0.7841, 0.1757], ["O", "2i", 0.1947, 0.1879, 0.6229], ["O", "2i", 0.2918, 0.4038, 0.3604], ["O", "2i", 0.3146, 0.0354, 0.8986], ["O", "2i", 0.3402, 0.9462, 0.3685], ["O", "2i", 0.3538, 0.367, 0.1092], ["O", "2i", 0.3866, 0.4498, 0.7933]], "relaxed_in": "r²SCAN+U+rVV10 (U = 1.7 eV on Mn)", "starting_structure": "a measured one from the Crystallography Open Database", "slab": {"atoms": 210, "thickness_A": 23.5, "surface_cell": {"a": 6.23, "b": 13.39, "gamma": 78.3}}}, "values": {"surface_energy_J_per_m2": 0.3, "ionisation_energy_eV": 5.62, "electron_affinity_eV": 2.85, "ionisation_energy_hse06_eV": 6.4, "electron_affinity_hse06_eV": 2.34, "gap_at_face_eV": 2.62, "filled_surface_states_above_valence_top_eV": 0.16, "tensile_surface_stress_averaged_over_directions_N_per_m": 0.1, "outer_atoms_move_out_from_slab_middle_A": {"H": 0.08}, "moment_within_spheres_of_topmost_atoms_μB": {"Mn": 4.22}, "their_moment_within_spheres_in_the_crystal_μB": {"Mn": 4.25}}, "ground_state": {"method": "r²SCAN+U+rVV10", "program": "dft", "energy_above_hull_meV_per_atom": 14, "magnetic_order": "ferromagnetic", "kind_of_order_is_decided_in_this_method": false}, "notes_on_the_results": {"notes": ["The remaining notes are on the crystal's structure and ground state.", "The magnetic order is undecided, since the lowest states are too close to rank with confidence.", "The gap depends on the order: in r²SCAN+U+rVV10 and on the same k-points, another state, with opposed spins and no net moment, has a gap that is 0.08 eV wider."]}, "run_times": {"this_property": ["The learned potential PET-OMat, first guess at the structure, which DFT may not use (42 atoms): 16 s on 4 vCPUs (AMD EPYC).", "The learned potential PET-OMat, screening and relaxations of candidate slabs, 4 runs: from 4.7 min (at most 96 atoms, 1 face) to 15 min (at most 200 atoms, 8 faces) on 16 vCPUs, summing to 41 min.", "r²SCAN+U+rVV10 relaxation in a fixed cell, 6 runs (6 k-points, spin-polarised, cell with vacuum): from 99 s (126 atoms, 6 steps) to 5.3 min (210 atoms, 7 steps) on 16 vCPUs (Intel Xeon), summing to 18 min.", "r²SCAN+U+rVV10 single point, 12 runs (spin-polarised): from 15 s (42 atoms, 40 k-points) to 7.7 min (210 atoms, 8 k-points, cell with vacuum) on 16 vCPUs, summing to 18 min.", "r²SCAN+U+rVV10 single point with band energies, 4 runs (spin-polarised): from 16 s (42 atoms, 24 k-points, bands at 1 k-point) to 9.7 min (210 atoms, 8 k-points, bands at 17 k-points, cell with vacuum) on 16 vCPUs (Intel Xeon), summing to 17 min.", "HSE06 single point, 4 runs (spin-polarised): from 42 s (42 atoms, 24 k-points) to 3.3 min (84 atoms, 4 k-points, cell with vacuum) on 16 vCPUs (Intel Xeon), summing to 9.3 min.", "Together these used 28 vCPU-hours.", "These runs were for 3 cuts of its faces together."]}}